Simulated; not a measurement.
{"formula": "Ca2P6O17", "space_group": "P2_1", "property": "effective masses", "method": {"name": "r²SCAN without spin–orbit coupling or phonons, as the bare bands' conductivity masses, averaged over each edge's carriers at 300 K", "program": "The DFT code and BoltzTraP2 26.3.1", "known_error": "We have no test on bands as narrow as its holes', whose masses depend strongly on the functional, and whose real carriers often hop as small polarons, while in our tests the electrons' masses of 12 semiconductors were 8% off HSE06's."}, "notes": ["A carrier's mass is the harmonic mean over directions.", "The distance to the next band is the least at one k-point, among the states within 0.1 eV of the edge.", "Values are capped at 50 mₑ. A heavier mass is only rough, and the interpolation's noise can make it far too light.", "Coordinates of k are in the reciprocal axes of the conventional cell.", "The remaining notes are on the crystal's structure and ground state.", "The gap in r²SCAN is typically 20 to 30% too narrow, by our tests."], "structure": {"cell": {"a": 5.774, "b": 18.264, "c": 7.661, "beta": 111.13}, "sites": [["Ca", "2a", 0.0931, 0, 0.1097], ["Ca", "2a", 0.0951, 0.6457, 0.6044], ["P", "2a", 0.2741, 0.4062, 0.3307], ["P", "2a", 0.2811, 0.2407, 0.8286], ["P", "2a", 0.3115, 0.394, 0.7265], ["P", "2a", 0.3165, 0.2518, 0.2244], ["P", "2a", 0.4742, 0.0436, 0.5629], ["P", "2a", 0.4918, 0.603, 0.0466], ["O", "2a", 0.069, 0.4384, 0.1757], ["O", "2a", 0.0736, 0.2116, 0.6703], ["O", "2a", 0.1013, 0.4097, 0.7867], ["O", "2a", 0.1106, 0.2314, 0.2851], ["O", "2a", 0.1962, 0.3855, 0.5001], ["O", "2a", 0.2023, 0.2598, 0.9981], ["O", "2a", 0.2263, 0.0587, 0.4152], ["O", "2a", 0.2363, 0.585, 0.9145], ["O", "2a", 0.2907, 0.0897, 1.0075], ["O", "2a", 0.2962, 0.5708, 0.4575], ["O", "2a", 0.3942, 0.3365, 0.281], ["O", "2a", 0.4081, 0.3109, 0.7859], ["O", "2a", 0.4479, 0.7111, 0.7187], ["O", "2a", 0.465, 0.9405, 0.2174], ["O", "2a", 0.4556, 0.0651, 0.7575], ["O", "2a", 0.4854, 0.6889, 0.0998], ["O", "2a", 0.4878, 0.9554, 0.5898]], "relaxed_in": "r²SCAN", "starting_structure": "a calculated one from the Materials Project"}, "values": {"electron_mass_mₑ": 0.58, "electron_masses_by_direction_mₑ": {"at 10° from a": 0.64, "across that direction": 0.55}, "electron_density_of_states_mass_mₑ": 0.58, "effective_density_of_conduction_states_at_300_K_per_cm3": 1.1e+19, "conduction_bottom_at": "Γ", "distance_to_the_next_conduction_band_eV": 0.28, "hole_mass_mₑ": 9.2, "hole_masses_by_direction_mₑ": {"at 4° from a": 4.0, "at 4° from the normal to the ab plane": 14, "along b": "over 50"}, "hole_density_of_states_mass_mₑ": 8.9, "effective_density_of_valence_states_at_300_K_per_cm3": 6.7e+20, "valence_top_at": "zone-boundary point k = (0, 0, 0.5)", "distance_to_the_next_valence_band_eV": 0.0}, "ground_state": {"method": "r²SCAN", "program": "dft", "energy_above_hull_meV_per_atom": 3, "magnetic_order": "none"}, "notes_on_the_results": {"notes": ["Holes, whose edge lies at the zone-boundary point k = (0, 0, 0.5): 3.97 mₑ at 4° from a, 13.8 at 4° from the normal to the ab plane and 260 along b, with a harmonic mean of 9.15. Their density-of-states mass, with all bands and valleys, is 8.90 mₑ. Two bands meet at the edge, to within 5 meV."]}, "run_times": {"this_property": ["r²SCAN single point with band energies, 6 runs (50 atoms, 12 k-points): from 50 s (bands at 33 k-points) to 6.3 min (bands at 320 k-points) on 16 vCPUs, summing to 21 min.", "BoltzTraP2, band interpolation and Boltzmann transport (50 atoms, 12 bands, 483 irreducible k-points): 11 s on 4 vCPUs (AMD EPYC).", "Together these used 5.7 vCPU-hours."]}}